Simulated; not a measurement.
{"formula": "Ca3P2", "space_group": "P-3m1", "property": "Bader charges", "method": {"name": "r²SCAN+rVV10, with Bader's analysis of the density", "program": "our DFT code", "known_error": "In our tests on over 100 crystals, our DFT code's and VASP's mean charges of an element differed by 0.01 e in the median, and by about 0.3 e at most, in perchlorates, where our DFT code's match a calculation with all the electrons."}, "notes": ["Sites are numbered by element in the order of the structure's list, and are given only where an element's atoms differ by 0.05 e or more.", "A Bader charge is not an oxidation state: in a salt it's usually smaller, and in an alloy it also counts how the atoms share the space.", "Our own script averages the atoms' charges, and gives any maximum of the density on a bond between two like atoms of a non-metal or metalloid to those atoms.", "The remaining notes are on the crystal's structure and ground state.", "The gap in r²SCAN+rVV10 is typically 20 to 30% too narrow, by our tests."], "caution": "The crystal's structure or ground state is in some doubt; see the notes after the results.", "values": {"mean_charges_e": {"Ca": 1.41, "P": -2.11}, "charges_of_unlike_sites_e": {"Ca1": 1.45, "Ca2": 1.39}, "mean_basin_volumes_Å3": {"Ca": 15.1, "P": 42.7}}, "structure": {"cell": {"a": 4.674, "c": 6.906}, "sites": [["Ca", "1a", 0, 0, 0], ["Ca", "2d", "1/3", "2/3", 0.3379], ["P", "2d", "1/3", "2/3", 0.7716]], "relaxed_in": "r²SCAN+rVV10", "starting_structure": "a calculated one from the Open Quantum Materials Database"}, "ground_state": {"method": "r²SCAN+rVV10", "program": "our DFT code", "energy_above_hull_meV_per_atom": 12, "magnetic_order": "none"}, "notes_on_the_results": {"notes": ["The remaining notes are on the crystal's structure and ground state.", "The crystal lies 12 meV per atom above another structure of this formula, one from OQMD in space group C2/m."]}, "run_times": {"this_property": ["Our DFT code, r²SCAN+rVV10 single point with Bader charges (5 atoms, 384 k-points): 8 s on 4 vCPUs (AMD EPYC)."]}}